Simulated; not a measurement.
{"formula": "Sm3WO6(BO3)", "space_group": "P6_3", "property": "effective masses", "method": {"name": "r²SCAN without spin–orbit coupling or phonons, as the bare bands' conductivity masses, averaged over each edge's carriers at 300 K", "program": "Our DFT code and BoltzTraP2 26.3.1"}, "notes": ["A carrier's mass is the harmonic mean over directions.", "The distance to the next band is the least at one k-point, among the states within 0.1 eV of the edge.", "Spin–orbit coupling on its heavy atoms can change the masses markedly.", "Real 4f levels, which are left out, can lie within the gap, and then take the place of a band edge.", "The remaining notes are on the crystal's structure and ground state.", "Sm is calculated as trivalent, with its 4f electrons held in the core, so their moment and levels are left out. Its PAW file is pslibrary's, regenerated with an added f projector that was set by agreement with VASP.", "Sm's empty 4f level may really lie below the conduction band, and narrow the gap.", "The gap in r²SCAN is usually too narrow, unless a real 4f level lies inside it.", "The ground state's values with spin–orbit coupling are our DFT code's without it, plus the changes that VASP finds in r²SCAN, since our DFT code can't add it with our PAW files that hold 4f electrons in the core."], "caution": "Some of these results are doubtful; see the notes after them.", "structure": {"cell": {"a": 8.602, "c": 5.457}, "sites": [["Sm", "6c", 0.0838, 0.3584, 0], ["W", "2b", "1/3", "2/3", 0.4583], ["B", "2a", 0, 0, 0.3409], ["O", "6c", 0.048, 0.1778, 0.3496], ["O", "6c", 0.1366, 0.6204, 0.229], ["O", "6c", 0.1992, 0.73, 0.6631]], "relaxed_in": "r²SCAN", "starting_structure": "a calculated one from the Materials Project"}, "values": {"electron_mass_mₑ": 3.1, "electron_masses_by_direction_mₑ": {"in the ab plane": 4.6, "along c": 1.8}, "electron_density_of_states_mass_mₑ": 3.2, "effective_density_of_conduction_states_at_300_K_per_cm3": 1.4e+20, "conduction_bottom_at": "Γ", "distance_to_the_next_conduction_band_eV": 0.17, "hole_mass_mₑ": 4.1, "hole_masses_by_direction_mₑ": {"in the ab plane": 11, "along c": 1.8}, "hole_density_of_states_mass_mₑ": 8.0, "effective_density_of_valence_states_at_300_K_per_cm3": 5.7e+20, "valence_top_at": "M", "distance_to_the_next_valence_band_eV": 0.0}, "ground_state": {"method": "r²SCAN", "program": "our DFT code", "energy_above_hull_meV_per_atom": 0, "magnetic_order_without_4f_moments": "none"}, "notes_on_the_results": {"on_the_method": {"known_error": "We have no test on bands as narrow as its electrons' and holes', whose masses depend strongly on the functional, and whose real carriers often hop as small polarons."}}, "run_times": {"this_property": ["Our DFT code, r²SCAN single point with band energies, 6 runs (28 atoms, 45 k-points): from 11 s (bands at 25 k-points) to 66 s (bands at 320 k-points) on 16 vCPUs (AMD EPYC), summing to 3.3 min.", "Our DFT code, r²SCAN single point with band energies (28 atoms, 45 k-points, bands at 1 k-point): 21 s on 4 vCPUs (AMD EPYC).", "BoltzTraP2, band interpolation and Boltzmann transport (28 atoms, 10 bands, 198 irreducible k-points): 17 s on 4 vCPUs (AMD EPYC).", "Together these used 55 vCPU-minutes."]}}